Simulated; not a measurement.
{"formula": "DyFeC2", "space_group": "Amm2", "property": "dilute substitutional solute", "of": {"solute": "Cu"}, "method": {"name": "r²SCAN supercell, relaxed in a fixed cell and corrected for its strain", "program": "our DFT code", "known_error": "In pure non-magnetic metals, plain r²SCAN missed 22 measured heats of solution by 0.13 eV on average and up to 0.5, 32 changes of volume by 0.6 Å³ and up to 3.8, with transition metals' the worst, and 18 bindings with a vacancy by 0.07 eV and up to 0.2, and all three heats at saturation were 0.3 to 0.7 eV too high; no compound was checked; no magnet was checked in this functional."}, "notes": ["One atom of Cu took the place of one of Fe or C or Dy in an antiferromagnetic supercell of 72 atoms that repeats every 9.9 Å, and the atoms were relaxed in the fixed cell. Each of four unlike sites was calculated.", "No site between the atoms was calculated. Each cell was relaxed again after the Cu had been pushed 0.3 Å off its place, so that no symmetry could hold it. That gained no more than 0.02 eV. A lower form may still have been missed. Zero-point motion and the entropy of vibrations are left out. The 4f electrons of Dy are held in the core, so their moments are left out, and their number can't change.", "The remaining notes are on the crystal's structure and ground state.", "Dy is calculated as trivalent, with its 4f electrons held in the core, so their moment and levels are left out. Its PAW file is pslibrary's, regenerated with an added f projector that was set by agreement with VASP.", "r²SCAN puts the magnetic metals Cr, Fe and Co too low in energy beside many of their compounds, so one that has been made can seem unstable, most of all where that element is among its competing phases.", "r²SCAN can give a metal moments that are too large, or that the real one lacks, and can choose the wrong order."], "caution": "Some of these results are doubtful; see the notes after them.", "structure": {"cell": {"a": 3.71, "b": 4.517, "c": 5.89}, "sites": [["Dy", "2a", 0, 0, 0], ["Fe", "2b", 0.5, 0, 0.406], ["C", "4e", 0.5, 0.1562, 0.7165]], "relaxed_in": "r²SCAN", "starting_structure": "a calculated one from the Materials Project"}, "values": {"replaces": "Fe", "heat_of_solution_from_its_element_eV": 0.5, "chemical_potential_of_the_replaced_atom_for_that_heat_from_its_element_eV": 0.0, "heat_of_solution_at_saturation_eV": 0.5, "change_of_volume_Å3_per_solute_atom": 0.6}, "ground_state": {"method": "r²SCAN", "program": "our DFT code", "energy_above_hull_meV_per_atom": 20, "magnetic_order_without_4f_moments": "antiferromagnetic"}, "notes_on_the_results": {"notes": ["Its heat of solution on Fe is 0.50 eV, counted from fcc Cu (space group Fm-3m). That is for the growth of the host that favours the solute most, with a chemical potential, counted from the element at 0 K, of 0.00 eV for Fe, in equilibrium with elemental Fe. The heat would be 3.33 eV on C, 3.39 eV on C and 3.49 eV on Dy, in the growth that favours each. None of the compounds of Cu that were calculated would form first in that growth, so the heat at saturation is the same. The higher the heat at saturation, the less dissolves.", "With the Cu on Fe, relaxing moves the nearest atoms: 4 C by 0.06 Å outwards on average. The Cu ends 0.04 Å off the site, and as nearest neighbours has 4 C at 1.94 to 2.10 Å. By the cell's stress and the host's bulk modulus, each atom of Cu would swell the crystal by 0.6 Å³, or 5% of a mean atom's volume. The Cu itself has next to no moment. The cell has a net moment of 2.11 μB.", "On C the Cu would change the volume by +11.7 Å³, has a moment of 0.11 μB, and has 1 C at 1.82 Å and 1 Fe at 2.14 Å. On C it would change the volume by +10.7 Å³, has next to no moment, and has 1 C at 1.82 Å and 1 Fe at 2.14 Å. On Dy it would change the volume by −2.5 Å³, ends 0.91 Å off the site, has next to no moment, and has 2 C at 2.12 Å.", "Only the neutral solute was calculated. The host's bands only touch or overlap slightly, so the real crystal may have a gap, and a charged solute may then cost less.", "The remaining notes are on the crystal's structure and ground state.", "In its magnetic order, a distortion strains the crystal by up to 1.0% and shifts atoms by up to 0.02 Å, which is averaged out in the structure that is given."]}, "run_times": {"this_property": ["Choice of a supercell: 2 s on 16 vCPUs (Intel Xeon).", "Our DFT code, r²SCAN single point, 11 runs (spin-polarised): from 64 s (8 atoms, 1,620 k-points) to 4.5 min (72 atoms, 3×3×3 k-mesh) on 16 vCPUs (Intel Xeon), summing to 35 min.", "Our DFT code, r²SCAN single point, 4 runs (72 atoms, 180 k-points, spin-polarised): 10 to 14 min each on 32 vCPUs (Intel Xeon), summing to 49 min.", "Our DFT code, r²SCAN relaxation in a fixed cell, 12 runs (72 atoms, 3×3×3 k-mesh, spin-polarised): from 3.0 min (7 steps) to 13 min (5 steps) on 16 vCPUs, summing to 76 min.", "Together these used 56 vCPU-hours.", "Its runs, timed or not, include those on the perfect crystal, but not any shared ones behind its elements' energies and its competing phases."]}}